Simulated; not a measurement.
{"formula": "Ca2MnO4", "space_group": "I4_1/acd", "property": "surface energy and band edges", "of": {"face": "(1 0 1)", "termination": "O, with CaO at 0.65 Å and Mn at 1.04 Å beneath it as cut"}, "method": {"name": "r²SCAN+U (U = 1.7 eV on Mn) on a slab, with HSE06 for the band edges that are marked so", "program": "dft", "known_error": "Magnets with a gap are untested, and on ten faces of other crystals ionisation energies were on average 0.8 eV too low in r²SCAN and 0.4 eV off in HSE06, and up to 1.7 and 1.1 too low. No slab in those tests had a U."}, "notes": ["The slab was started in the crystal's magnetic order, and no other was tried at the face.", "The band edges are the crystal's own, and leave out the face's states in the gap.", "The moments are sizes, for each element's outermost atoms, however deep those lie. Each is within a sphere whose radius is about 0.4 of its atom's shortest bond, so a change in that bond at the face changes the value by that alone.", "The cut isn't flat, but goes round some atoms.", "The cut breaks 21.9 Ca–O (2.30 to 2.80 Å) and 6.3 Mn–O (1.86 Å) bonds per nm², for the two new faces together.", "With a U, the d or f electrons at a face may have several states, and no other was sought.", "The slab is bare and stoichiometric. A learned potential (PET-OMat) chose its cut and starting positions, from which r²SCAN+U relaxed it, with its middle held. A reconstruction may have been missed.", "The remaining notes are on the crystal's structure and ground state.", "In our tests on oxides, the gap in r²SCAN with a U missed measured ones by 0.5 eV on average, and was about as often too wide as too narrow.", "r²SCAN+U can choose the wrong magnetic order, or give one to a crystal that really has none."], "values": {"surface_energy_J_per_m2": 1.35, "ionisation_energy_eV": 6.03, "electron_affinity_eV": 4.42, "ionisation_energy_hse06_eV": 6.76, "electron_affinity_hse06_eV": 4.04, "gap_at_face_eV": 1.05, "filled_surface_states_above_valence_top_eV": 0.56, "tensile_surface_stress_averaged_over_directions_N_per_m": 0.5, "outer_atoms_move_out_from_slab_middle_A": {"O": -0.04}, "moment_within_spheres_of_topmost_atoms_μB": {"Mn": 2.4}, "their_moment_within_spheres_in_the_crystal_μB": {"Mn": 2.5}}, "structure": {"origin_choice": 2, "cell": {"a": 5.169, "c": 24.134}, "sites": [["Ca", "16d", 0, 0.25, 0.0507], ["Mn", "8a", 0, 0.25, 0.375], ["O", "16d", 0, 0.25, 0.2945], ["O", "16f", 0.2053, 0.4553, 0.125]], "relaxed_in": "r²SCAN+U (U = 1.7 eV on Mn)", "starting_structure": "a calculated one from the Materials Project", "slab": {"atoms": 112, "thickness_A": 20.2, "surface_cell": {"a": 5.17, "b": 12.61, "gamma": 101.8}}}, "ground_state": {"method": "r²SCAN+U", "program": "dft", "energy_above_hull_meV_per_atom": 0, "magnetic_order": "antiferromagnetic"}, "run_times": {"this_property": ["The learned potential PET-OMat, first guess at the structure, which DFT may not use (28 atoms): 16 s on 4 vCPUs (AMD EPYC).", "The learned potential PET-OMat, screening and relaxations of candidate slabs, 4 runs: from 56 s (at most 96 atoms, 1 face) to 4.0 min (at most 200 atoms, 7 faces) on 16 vCPUs, summing to 10 min.", "r²SCAN+U relaxation in a fixed cell, 6 runs (spin-polarised, cell with vacuum): from 14 s (28 atoms, 16 k-points, 4 steps) to 6.4 min (112 atoms, 8 k-points, 6 steps) on 16 vCPUs, summing to 18 min.", "r²SCAN+U single point, 8 runs (spin-polarised, cell with vacuum): from 20 s (28 atoms, 16 k-points) to 3.3 min (112 atoms, 8 k-points) on 16 vCPUs, summing to 12 min.", "r²SCAN+U single point, 4 runs (28 atoms, spin-polarised): from 14 s (9 k-points, cell with vacuum) to 27 s (40 k-points) on 4 vCPUs (AMD EPYC), summing to 92 s.", "r²SCAN+U single point with band energies, 3 runs (spin-polarised, cell with vacuum): from 2.7 min (56 atoms, 16 k-points, bands at 38 k-points) to 12 min (112 atoms, 8 k-points, bands at 22 k-points) on 16 vCPUs, summing to 19 min.", "r²SCAN+U single point with band energies (28 atoms, 25 k-points, bands at 1 k-point, spin-polarised): 11 s on 4 vCPUs (AMD EPYC).", "HSE06 single point with band energies (28 atoms, 25 k-points, bands at 1 k-point, spin-polarised): 29 s on 16 vCPUs (Intel Xeon).", "HSE06 single point, 3 runs (spin-polarised, cell with vacuum): from 2.0 min (28 atoms, 9 k-points) to 6.1 min (84 atoms, 3 k-points) on 16 vCPUs (Intel Xeon), summing to 13 min.", "Together these used 19 vCPU-hours.", "These runs were for 3 cuts of its faces together."]}}